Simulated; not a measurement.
{"formula": "Tl2CaIrO6", "space_group": "P2_1/c", "property": "band gap", "method": {"name": "HSE06, without phonons or spin–orbit coupling", "program": "dft", "known_error": "In our tests HSE06 left no gap in two magnets that are measured to have one of about 1 eV or more."}, "notes": ["The calculation keeps the crystal's symmetry, so it could miss a gap that needs orbitals or charges to order, or atoms to pair.", "Spin–orbit coupling, which is left out, can open a gap in a partly filled 4d or 5d shell.", "An atomic sphere holds only a third to three quarters of a 4d or 5d ion's spin.", "The remaining notes are on the crystal's structure and ground state.", "Without a U, r²SCAN can turn an insulating oxide or halide with moments into a metal.", "The magnetic orders were compared without spin–orbit coupling, which is strong on Ir, and can change which is lowest.", "r²SCAN can give a metal moments that are too large, or that the real one lacks, and can choose the wrong order."], "values": {"band_gap_eV": 0.0, "sizes_of_the_largest_moments_within_atomic_spheres_μB": {"Ir": 0.53}}, "structure": {"cell": {"a": 5.641, "b": 5.746, "c": 9.822, "beta": 124.25}, "sites": [["Tl", "4e", 0.2202, 0.0457, 0.7395], ["Ca", "2a", 0, 0, 0], ["Ir", "2d", 0.5, 0, 0.5], ["O", "4e", 0.1642, 0.1861, 0.4416], ["O", "4e", 0.2467, 0.7304, 0.4215], ["O", "4e", 0.4024, 0.0667, 0.2781]], "relaxed_in": "r²SCAN", "starting_structure": "a calculated one from the Alexandria database"}, "ground_state": {"method": "r²SCAN", "program": "dft", "energy_above_hull_meV_per_atom": 32, "band_gap_eV": 0.0, "band_gap_with_spin_orbit_eV": 0.0, "magnetic_order": "ferromagnetic"}, "notes_on_the_results": {"notes": ["The valence and conduction bands overlap, by at least 0.19 eV.", "It isn't counted as a half-metal in HSE06: the majority spin has a gap of 0.15 eV, but the Fermi level lies at or beyond its upper edge."]}, "run_times": {"this_property": ["HSE06 single point with band energies, 2 runs (20 atoms, 60 k-points, bands at 12 k-points, spin-polarised): 2.3 min each on 16 vCPUs (Intel Xeon).", "PBEsol+U single point, 4 runs (20 atoms, 12 k-points, spin-polarised): 12 to 17 s each on 4 vCPUs (Intel Xeon), summing to 56 s.", "PBEsol+U search for the lowest filling of the orbitals (20 atoms, 12 k-points, spin-polarised, light settings): 2.5 min on 4 vCPUs (Intel Xeon).", "PBEsol+U single point (20 atoms, 12 k-points, spin-polarised): 33 s on 4 vCPUs (Intel Xeon).", "Together these used 90 vCPU-minutes."]}}